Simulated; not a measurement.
{"formula": "Sr3Ca12Al", "space_group": "P4/mmm", "property": "relaxed structure and formation energy", "method": {"name": "r²SCAN", "program": "dft", "known_error": "On alloys and other crystals with few anions or none in our tests, it missed measured formation enthalpies by 0.05 eV per atom and volumes by 1.5% on average. Its competing phases and elements may have used any of our builds. Put on one zero, their energies agreed within 0.13 meV per atom in nine of ten, but about one magnetic run in fifty ended in another state."}, "notes": ["A learned potential took the relaxation's first steps, and DFT finished it. No distortion of lower symmetry was looked for, except any that an order of spins or orbitals brings, so the crystal may be unstable against one.", "The hull is built from a list of measured and predicted phases of these elements, in the same method. Most of those were relaxed by a learned potential and then loosely by DFT, which in a few left the potential's cell as it was.", "The states at the Fermi level are averaged over about 0.1 eV.", "A label such as Sr1 counts that element's sites, in the structure's order.", "The formation energy is relative to fcc Sr (ferromagnetic in r²SCAN, unlike the real metal; the moments lower that metal by about 8 meV per Sr atom), fcc Ca and fcc Al.", "Our list of phases has no other structure of this formula, so none was compared."], "structure": {"cell": {"a": 5.599, "c": 21.65}, "sites": [["Sr", "1a", 0, 0, 0], ["Sr", "2g", 0, 0, 0.2678], ["Ca", "1c", 0.5, 0.5, 0], ["Ca", "1d", 0.5, 0.5, 0.5], ["Ca", "2h", 0.5, 0.5, 0.2715], ["Ca", "4i", 0, 0.5, 0.1346], ["Ca", "4i", 0, 0.5, 0.4026], ["Al", "1b", 0, 0, 0.5]], "relaxed_in": "r²SCAN", "before_relaxation": {"source": "a calculated one from the Alexandria database", "space_group": "P4/mmm", "cell": {"a": 5.557, "c": 21.454}, "sites": [["Sr", "1a", 0, 0, 0], ["Sr", "2g", 0, 0, 0.2669], ["Ca", "1c", 0.5, 0.5, 0], ["Ca", "1d", 0.5, 0.5, 0.5], ["Ca", "2h", 0.5, 0.5, 0.2701], ["Ca", "4i", 0, 0.5, 0.1339], ["Ca", "4i", 0, 0.5, 0.4017], ["Al", "1b", 0, 0, 0.5]]}}, "values": {"formation_energy_eV_per_atom": 0.004, "energy_above_hull_meV_per_atom": 50, "cohesive_energy_eV_per_atom": 2.12, "band_gap_eV": 0.0, "states_at_fermi_level_per_eV_per_atom": 0.92, "unenhanced_sommerfeld_coefficient_mJ_per_K2_per_mol_of_atoms": 2.17, "density_g_per_cm3": 1.89, "volume_Å3_per_atom": 42.42, "magnetic_order": "none", "dimensions_of_bonding": 3, "is_polar": false, "nearest_neighbours_Å": {"Ca–Al": 3.5, "Ca–Ca": 3.5, "Sr–Ca": 3.96}, "neighbours": {"Sr1 and Sr2": "12 Ca at 3.96 to 4.04 Å [cuboctahedron]", "Ca1 and Ca3": "4 Sr at 3.96 Å and 8 Ca at 3.99 to 4.08 Å [cuboctahedron]", "Ca2": "8 Ca at 3.50 Å", "Ca4": "8 Ca (4 at 3.96, 2 at 4.04 and 2 at 4.08 Å) and 4 Sr (2 at 4.02 and 2 at 4.04 Å) [cuboctahedron]", "Ca5": "8 Ca (2 at 3.50, 4 at 3.96 and 2 at 3.99 Å), 2 Al at 3.50 Å and 2 Sr at 4.04 Å", "Al": "8 Ca at 3.50 Å"}, "lowest_mixture_of_other_formulas": [{"formula": "Ca", "share_of_atoms": 0.49}, {"formula": "Sr2Ca", "space_group": "P-3m1", "share_of_atoms": 0.281, "formation_energy_eV_per_atom": -0.01, "structure_is_from": "our own calculations"}, {"formula": "Ca8Al3", "space_group": "P-1", "share_of_atoms": 0.229, "formation_energy_eV_per_atom": -0.185, "structure_is_from": "the Materials Project"}], "energy_above_that_mixture_meV_per_atom": 50}, "notes_on_the_results": {"notes": ["No moments survive from a start with parallel spins."]}, "run_times": {"relaxation_and_ground_state": ["The learned potential PET-MAD, first guess at the structure, which DFT may not use (16 atoms): 12 s on 4 vCPUs (AMD EPYC).", "r²SCAN single point, 3 runs (16 atoms): from 12 s (50 k-points, light settings) to 91 s (16 k-points, spin-polarised) on 4 vCPUs, summing to 2.3 min.", "r²SCAN relaxation, 2 runs (16 atoms): 21 s (64 k-points, 5 steps) and 22 s (243 k-points, 3 steps) on 16 vCPUs (AMD EPYC).", "r²SCAN single point with band energies (16 atoms, 64 k-points, bands at 44 k-points): 16 s on 16 vCPUs (AMD EPYC).", "Together these used 26 vCPU-minutes."]}}